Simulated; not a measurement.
{"formula": "CaMg2As2", "space_group": "P-3m1", "property": "point defect", "of": {"defect": "interstitial Mg"}, "method": {"name": "DD-RSH-CAM supercell at one k-point, with the atoms held where r²SCAN left them after a search in PBEsol, and corrected for its size", "program": "VASP 6.6.1, with our DFT code for the band gap and the permittivities, and pydefect 0.10.1 for the correction"}, "notes": ["Charges from +2 to 0 were calculated, in a supercell of 50 atoms whose images lie 10.4 Å apart. There, at one mean-value k-point, away from Γ, VASP relaxed six defect structures with PBEsol, and then, with r²SCAN, the best at each charge that the defect held. A relaxation stops, often at its first step in the second functional, once it is predicted to gain under 4 meV more in the first or 8 meV in the second, and that gain is counted. One that runs out of steps may have up to 50 meV left. The size correction (after Kumagai and Oba) uses a static permittivity of 13.2 to 15.6 by axis.", "Only its likeliest places were calculated, so a lower one may have been missed.", "The remaining notes are on the crystal's structure and ground state.", "The gap in r²SCAN is typically 20 to 30% too narrow, by our tests."], "caution": "Some of these results are doubtful; see the notes after them.", "structure": {"cell": {"a": 4.347, "c": 7.117}, "sites": [["Ca", "1a", 0, 0, 0], ["Mg", "2d", "1/3", "2/3", 0.3662], ["As", "2d", "1/3", "2/3", 0.7492]], "relaxed_in": "r²SCAN", "starting_structure": "a measured one from the Crystallography Open Database"}, "values": {"stable_charges": null, "transition_levels": null}, "ground_state": {"method": "r²SCAN", "program": "our DFT code", "energy_above_hull_meV_per_atom": 0, "magnetic_order": "none"}, "notes_on_the_results": {"notes": ["VASP then ran DD-RSH-CAM on two of the defect's structures and on the perfect cell, with the atoms held. Those are the states that were stable in r²SCAN or might become so, and the hybrid hasn't tested any other charge. The valence-band top is the perfect cell's highest level, moved by r²SCAN's step from its k-point to the true top, and the gap of 2.1 eV is DD-RSH-CAM's by our DFT code. DD-RSH-CAM's share of exact exchange falls from 100% at short range to 13% at long range, which is the inverse of the crystal's electronic permittivity, and is half way between at 0.4 Å.", "Its levels in DD-RSH-CAM aren't settled, since at a charge of +1 a carrier has a wide orbital, which in so small a cell gains up to 0.2 eV too much by exchange with itself.", "Counting from the valence-band top, the study from r²SCAN's energies, in HSE06's gap of 1.9 eV, has (+2/+1) shallow, about 0.11 eV from the conduction-band bottom by a hydrogen-like model; (+1/0) shallow, about 0.028 eV from the conduction-band bottom by a hydrogen-like model.", "These further numbers aren't settled. By DD-RSH-CAM's own states, at +2 and +1, (+2/+1) lies 0.74 eV below the conduction-band bottom. The energy of so spread an electron depends on the cell. At its one k-point, the perfect crystal's lowest empty level lies 0.15 eV above the conduction-band bottom, and the electron gains up to 0.23 eV by exchange with itself."], "on_the_method": {"known_error": "This sort of defect wasn't checked systematically, but donors' levels deeper than 0.1 eV were 0.4 eV from measured ones on average, and anion vacancies' 0.2 eV."}}, "run_times": {"this_property": ["Our DFT code, r²SCAN DFPT permittivity and Born charges with their ground state (5 atoms, 144 k-points, further k-points of its own for the field's response): 34 s on 4 vCPUs (AMD EPYC 9R45).", "Our DFT code, RPA@r²SCAN dielectric matrix at one q-point with its ground state (5 atoms, 9 k-points, 1,046 empty bands, 150 eV screening cutoff): 14 s on 16 vCPUs (AMD EPYC).", "Our DFT code, DD-RSH-CAM single point (5 atoms, 108 k-points): 19 s on 16 vCPUs (AMD EPYC).", "Our DFT code, DD-RSH-CAM's screened stand-in single point with band energies (5 atoms, 108 k-points, bands at 2 k-points): 24 s on 16 vCPUs (AMD EPYC).", "Our DFT code, r²SCAN single point (5 atoms, 108 k-points): 4 s on 4 vCPUs (AMD EPYC).", "Our DFT code, HSE06 single point with band energies (5 atoms, 108 k-points, bands at 2 k-points): 23 s on 16 vCPUs (AMD EPYC).", "Our DFT code, r²SCAN single point with band energies (5 atoms, 196 k-points, bands at 4 k-points): 5 s on 4 vCPUs (AMD EPYC).", "Our DFT code, r²SCAN DFPT Γ-point phonons, permittivity and Born charges with their ground state (5 atoms, 144 k-points, 405-point k-mesh for the density and further k-points of its own for the field's response): 19 s on 16 vCPUs (AMD EPYC).", "pydefect, finite-size charge corrections, 7 runs: 2 to 3 s each on 4 vCPUs (AMD EPYC), summing to 16 s.", "Its runs, timed or not, include those on the perfect crystal, and the semilocal search for the defect's structures."]}}